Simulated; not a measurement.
{"formula": "MgNb3O8", "space_group": "Cm", "property": "lattice thermal conductivity", "of": {"temperature_K": 300}, "method": {"name": "harmonic phonons by finite displacements in r²SCAN", "program": "Our DFT code for the forces and phonopy 4.13 for the interpolation, with our own scripts for the force constants and sums", "known_error": "In our tests of r²SCAN, 11 of 136 crystals with a measured structure had an imaginary mode, and in 7 crystals whose lowest mode was at 20i to 73i cm⁻¹, VASP's lay within 9 cm⁻¹ of it."}, "notes": ["Its magnetic state has less symmetry than its space group, as has any distortion that comes with it, which can split modes, and where it makes two kinds of one named point, the softer is listed.", "Wavevectors q are in the reciprocal axes of the conventional cell.", "The remaining notes are on the crystal's structure and ground state.", "r²SCAN can choose the wrong magnetic order, or give one to a crystal that really has none."], "caution": "Some of these results are doubtful; see the notes after them.", "structure": {"cell": {"a": 12.598, "b": 3.922, "c": 6.759, "beta": 106.79}, "sites": [["Mg", "2a", 0, 0, 0], ["Nb", "2a", 0.0941, 0, 0.5756], ["Nb", "2a", 0.301, 0, 0.0161], ["Nb", "2a", 0.3999, 0, 0.6035], ["O", "2a", 0.061, 0, 0.3036], ["O", "2a", 0.1474, 0, 0.9294], ["O", "2a", 0.2541, 0, 0.6559], ["O", "2a", 0.3394, 0, 0.3124], ["O", "2a", 0.4478, 0, 0.9309], ["O", "2a", 0.5684, 0, 0.6151], ["O", "2a", 0.8271, 0, 0.0106], ["O", "2a", 0.9385, 0, 0.6456]], "relaxed_in": "r²SCAN", "starting_structure": "a calculated one from the Alexandria database"}, "values": {"conductivity_W_per_m_K": null}, "ground_state": {"method": "r²SCAN", "program": "our DFT code", "energy_above_hull_meV_per_atom": 56, "magnetic_order": "antiferromagnetic"}, "notes_on_the_results": {"notes": ["No conductivity was calculated, since the Boltzmann equation needs every phonon to be real.", "With so small a gap the electrons are smeared by 0.15 eV, as a metal's are, which can put some of them across it.", "There are imaginary modes at 2 of the 8 wavevectors that were calculated. The lowest calculated mode is 78i cm⁻¹ at q = (1/2, 1/2, 1/2). It has 81% of its kinetic energy on Nb and 18% on O, and moves the atoms mostly along a. So the crystal would distort at 0 K, unless zero-point motion prevents it. Heat can make such a structure stable, which harmonic phonons can't show.", "The remaining notes are on the crystal's structure and ground state.", "In r²SCAN, a gap as narrow as this crystal's is often half the real one, or less."]}, "run_times": {"this_property": ["Our DFT code, r²SCAN single point, 325 runs (spin-polarised): from 52 s to 4.8 min (both of those: 24 atoms, 288 k-points) on 16 vCPUs (AMD EPYC), summing to 13 h.", "phonopy, phonon spectrum and thermal properties from given force constants (12 atoms): 4 s on 4 vCPUs (Intel Xeon).", "phonopy, phonon density of states from given force constants (12 atoms): 3 s on 4 vCPUs (Intel Xeon).", "Together these used 206 vCPU-hours."]}}